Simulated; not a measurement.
{"formula": "Sr2AgAuP2", "space_group": "P-6m2", "property": "band gap", "method": {"name": "HSE06, without phonons or spin–orbit coupling, but for the values that name the coupling", "program": "dft", "known_error": "In our tests HSE06 closed several narrow gaps, of up to 0.3 eV, and an optical one of 0.75 eV. A zero can also be false where the real crystal has a lower symmetry."}, "values": {"band_gap_eV": 0.0, "band_gap_with_spin_orbit_eV": 0.0}, "structure": {"cell": {"a": 4.373, "c": 8.411}, "sites": [["Sr", "2g", 0, 0, 0.2501], ["Ag", "1c", "1/3", "2/3", 0], ["Au", "1f", "2/3", "1/3", 0.5], ["P", "1d", "1/3", "2/3", 0.5], ["P", "1e", "2/3", "1/3", 0]], "relaxed_in": "r²SCAN", "starting_structure": "a calculated one from the Open Quantum Materials Database"}, "ground_state": {"method": "r²SCAN", "program": "dft", "energy_above_hull_meV_per_atom": 2, "band_gap_eV": 0.0, "band_gap_with_spin_orbit_eV": 0.0, "magnetic_order": "none"}, "notes_on_the_results": {"notes": ["The bands touch, cross or nearly do, so any gap is under 0.05 eV.", "The band edges aren't followed once the gap has closed, so how far the bands overlap or have crossed is unknown.", "When HSE06 is made self-consistent with spin–orbit coupling, any gap is still under 0.05 eV."]}, "run_times": {"this_property": ["HSE06 single point with band energies (6 atoms, 144 k-points, bands at 3 k-points): 26 s on 16 vCPUs (AMD EPYC).", "HSE06+SOC single point with band energies (6 atoms, 144 k-points, bands at 2 k-points): 2.4 min on 16 vCPUs (AMD EPYC).", "Together these used 45 vCPU-minutes."]}}